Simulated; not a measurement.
{"material": "Cr₃Si on InP(001)", "family": "semiconductors under one contact", "design": {"semiconductor": "InP", "face": "(001)", "contact": "Cr3Si"}, "name": "Cr₃Si on InP(001)", "semiconductor": "InP", "semiconductor_face": "(001)", "contact": "Cr3Si", "contact_structure": "A15", "contact_space_group": "Pm-3n", "spin": "none, so any magnetic order is left out", "terminating_element": null, "segregated_element": null, "method": "Periodic cells of alternating semiconductor and contact, each with two interfaces and its own orientation of the contact, which takes the strain. The learned potential PET-MAD chose each cell's endings and arrangement. Our DFT code then relaxed all but the semiconductor's middle in r²SCAN (PAW, 480 eV). A barrier joins r²SCAN's Fermi level to the bulk's HSE06 band edges through the electrostatic potential in that middle, with spin–orbit coupling in the valence edge. It and the interface energy are means of the cell's two interfaces. The interface energy is against the bulk semiconductor and the strained contact, whose strain energy is the learned potential's, at the chemical potentials given, and against the pure element for any added atoms. A relaxation has settled once its forces are under 0.12 eV/Å and the next step promises under 0.03 eV, or once they are under 0.35 eV/Å and two steps have gained under 0.03 eV.", "check_against_measurements": {"summary": "The calculated electron barriers were compared with 84 published values, for cleanly laid metals and a few silicides on 16 semiconductors, and their difference between two semiconductors under one contact was 0.42 eV off (root mean square), or 0.38 eV without two partly finished cases. Diamond, SiC, GaN and ZnO were then set aside, as their barriers had been 0.6 to 1.2 eV off in separate checks of changing the contact, and on the other eleven it was 0.30 eV off, against 0.58 eV for predicting none, with barriers that were 0.16 eV too low on average, and nearly 0.4 eV on ZnS, ZnTe and CdTe. The difference between two contacts on one III–V crystal was worse than predicting none, and so was that between two nitrides or other such compounds on Si or Ge. On Ge, counting a later comparison, six of the seven contacts that were calculated under 0.35 eV measure 0.49 to 0.60. The ordered alloys, InAs, GaSb, AlSb, AlP, BP, BAs, BeTe, CdSe, the polar faces of CdS, compound contacts on any of these but Si and Ge, hole barriers, interface energies and the effect of changing the face are unchecked.", "properties": {"electron barrier": {"bar": "missed, with an error in a change of 0.42 eV, against a bar of 0.40 and 1.50 for predicting no change, once two partly finished cases are counted", "least_change_taken_as_resolved": "0.45 eV"}}, "failed": {"a barrier's change between two contacts on one III–V crystal": "an error in a change of 0.22 eV, against a bar of 0.40 and 0.17 for predicting no change", "a barrier's change between two nitrides or other such compounds on Si or Ge": "an error in a change of 0.36 eV, against a bar of 0.40 and 0.26 for predicting no change"}}, "notes": ["every interface is clean and at 0 K; the search lets the outer 3 to 4 Å of each crystal mix, which for a reactive metal can take up most or all of the contact, as that may be only 11 Å thick", "the search is short and can miss the lowest arrangement, and the barriers have no image lowering or band bending", "the k-mesh is shifted to leave out the zone's centre, so states at a band's very edge aren't sampled; a negative barrier means that the Fermi level lies in the band, and its size is rough", "VASP supplied the band edges' small steps from the k-mesh to the true extrema, and the spin–orbit shift"], "caution": "Some of these results are doubtful; see the notes after them.", "electron_barrier_eV": 0.36, "hole_barrier_eV": 0.97, "hse06_band_gap_eV": 1.34, "interface_energy_J_per_m2": 1.14, "values_are": "means over the cells", "cells_without_a_result": 0, "barrier_standard_error_eV": 0.08, "barrier_standard_error_is": "from the 0.14 eV by which such a contact's cells usually scatter", "chemical_potentials_against_the_elements_eV": {"In": -0.38, "P": -0.38, "Cr": -0.23, "Si": -0.7}, "cells": [{"contact_face": "(110)", "contact_strains_percent": [-1.2, -6.8], "area_angstrom2": 104.6, "formula": "Cr96In48P58Si24", "electron_barrier_eV": 0.25, "hole_barrier_eV": 1.09, "interface_energy_J_per_m2": 0.85, "k_mesh": [4, 2, 1], "largest_force_eV_per_angstrom": 0.114, "relaxation_settled": true, "thickest_mixed_layer_angstrom": 0.0, "contact_atoms": 120, "contact_atoms_over_3.6_angstrom_from_the_semiconductors": 72, "structure_from_the_learned_potential": {"lattice_angstrom": [[8.349, 0.0, 0.0], [0.0, 12.523, 0.0], [2.706, 0.537, 37.725]], "species": ["Cr", "Cr", "Cr", "Cr", "Cr", "Cr", "Cr", "Cr", "Si", "Si", "Si", "Si", "Si", "Si", "Si", "Si", "Cr", "Cr", "Cr", "Cr", "Cr", "Cr", "Cr", "Cr", "Cr", "Cr", "Cr", "Cr", "Cr", "Cr", "Cr", "Cr", "Cr", "Cr", "Cr", "Cr", "Cr", "Cr", "Cr", "Cr", "P", "P", "P", "P", "P", "P", "P", "P", "In", "In", "In", "In", "In", "In", "P", "P", "P", "P", "P", "P", "In", "In", "In", "In", "In", "In", "P", "P", "P", "P", "P", "P", "In", "In", "In", "In", "In", "In", "P", "P", "P", "P", "P", "P", "In", "In", "In", "In", "In", "In", "P", "P", "P", "P", "P", "P", "In", "In", "In", "In", "In", "In", "P", "P", "P", "P", "P", "P", "In", "In", "In", "In", "In", "In", "P", "P", "P", "P", "P", "P", "In", "In", "In", "In", "In", "In", "P", "P", "P", "P", "P", "P", "In", "In", "In", "In", "In", "In", "P", "P", "P", "P", "P", "P", "P", "P", "Cr", "Cr", "Cr", "Cr", "Cr", "Cr", "Cr", "Cr", "Cr", "Cr", "Cr", "Cr", "Cr", "Cr", "Cr", "Cr", "Cr", "Cr", "Cr", "Cr", "Cr", "Cr", "Cr", "Cr", "Si", "Si", "Si", "Si", "Si", "Si", "Si", "Si", "Cr", "Cr", "Cr", "Cr", "Cr", "Cr", "Cr", "Cr", "Cr", "Cr", "Cr", "Cr", "Cr", "Cr", "Cr", "Cr", "Cr", "Cr", "Cr", "Cr", "Cr", "Cr", "Cr", "Cr", "Si", "Si", "Si", "Si", "Si", "Si", "Si", "Si", "Cr", "Cr", "Cr", "Cr", "Cr", "Cr", "Cr", "Cr", "Cr", "Cr", "Cr", "Cr", "Cr", "Cr", "Cr", "Cr"], "cartesian_positions_angstrom": [[7.72, 9.475, -16.479], [7.719, 3.227, -16.49], [3.547, 9.475, -16.477], [1.463, 1.672, -16.488], [1.454, 7.946, -16.477], [5.629, 7.947, -16.477], [3.546, 3.225, -16.485], [5.636, 1.674, -16.484], [7.725, 0.877, -15.691], [3.552, 0.877, -15.687], [1.456, 4.023, -15.686], [5.63, 4.024, -15.684], [1.46, 10.292, -15.635], [3.539, 7.123, -15.639], [5.635, 10.297, -15.631], [7.713, 7.123, -15.639], [1.468, 0.078, -14.859], [7.715, 4.818, -14.856], [3.541, 4.819, -14.854], [5.641, 0.086, -14.84], [7.725, 11.11, -14.827], [1.449, 6.314, -14.831], [3.55, 11.108, -14.826], [5.624, 6.316, -14.831], [0.431, 2.434, -14.111], [6.671, 2.442, -14.106], [2.505, 2.446, -14.098], [4.603, 2.436, -14.09], [4.549, 8.722, -14.059], [0.375, 8.721, -14.058], [2.527, 8.719, -14.055], [6.702, 8.72, -14.055], [7.744, 0.156, -13.267], [3.579, 0.154, -13.259], [1.45, 4.724, -13.238], [5.636, 4.728, -13.237], [1.479, 11.029, -13.075], [5.651, 11.04, -13.068], [3.51, 6.383, -13.03], [7.683, 6.361, -13.026], [1.4, 7.128, -12.649], [5.581, 7.133, -12.649], [3.552, 4.023, -12.623], [7.728, 3.991, -12.616], [7.749, 10.325, -12.586], [3.576, 10.321, -12.58], [1.488, 0.887, -12.568], [5.655, 0.907, -12.514], [1.792, 10.477, -10.41], [5.978, 10.478, -10.404], [2.808, 6.293, -10.399], [6.966, 6.265, -10.391], [6.769, 2.0, -10.3], [1.354, 1.99, -10.166], [2.071, 4.203, -8.97], [6.268, 8.352, -8.938], [6.243, 4.191, -8.96], [2.098, 8.366, -8.931], [2.076, 12.462, -8.778], [6.267, 12.469, -8.778], [4.175, 12.528, -7.339], [4.149, 4.163, -7.446], [4.179, 8.366, -7.403], [-0.004, 12.476, -7.292], [-0.02, 4.205, -7.419], [0.0, 8.359, -7.414], [4.175, 2.11, -5.91], [4.171, 6.255, -5.942], [4.179, 10.423, -5.893], [0.003, 2.108, -5.919], [-0.002, 6.274, -5.924], [0.004, 10.386, -5.87], [6.262, 10.436, -4.428], [6.262, 2.087, -4.428], [6.262, 6.262, -4.428], [2.087, 10.436, -4.428], [2.087, 2.087, -4.428], [2.087, 6.262, -4.428], [6.262, 0.0, -2.952], [6.262, 4.174, -2.952], [6.262, 8.349, -2.952], [2.087, 0.0, -2.952], [2.087, 4.174, -2.952], [2.087, 8.349, -2.952], [0.0, 8.349, -1.476], [0.0, 12.524, -1.476], [0.0, 4.174, -1.476], [4.174, 8.349, -1.476], [4.174, 12.524, -1.476], [4.174, 4.174, -1.476], [0.0, 10.436, 0.0], [0.0, 2.087, 0.0], [0.0, 6.262, 0.0], [4.174, 10.436, 0.0], [4.174, 2.087, 0.0], [4.174, 6.262, 0.0], [2.087, 6.262, 1.476], [2.087, 10.436, 1.476], [2.087, 2.087, 1.476], [6.262, 6.262, 1.476], [6.262, 10.436, 1.476], [6.262, 2.087, 1.476], [2.087, 8.349, 2.952], [2.087, 0.0, 2.952], [2.087, 4.174, 2.952], [6.262, 8.349, 2.952], [6.262, 0.0, 2.952], [6.262, 4.174, 2.952], [4.174, 4.174, 4.428], [4.174, 8.349, 4.428], [4.174, 12.524, 4.428], [0.0, 4.174, 4.428], [0.0, 8.349, 4.428], [0.0, 0.0, 4.428], [4.175, 6.27, 5.917], [4.174, 10.444, 5.894], [4.175, 2.069, 5.923], [0.0, 6.27, 5.917], [-0.001, 10.445, 5.894], [0.0, 2.069, 5.923], [6.261, 2.026, 7.404], [6.262, 6.28, 7.391], [6.26, 10.472, 7.357], [2.087, 2.026, 7.404], [2.087, 6.28, 7.391], [2.086, 10.472, 7.357], [6.258, 4.156, 8.819], [2.084, 4.156, 8.819], [2.087, 8.39, 8.865], [6.262, 8.39, 8.865], [6.26, 12.486, 8.958], [2.085, 12.486, 8.958], [8.348, 8.98, 10.238], [4.174, 8.98, 10.238], [4.168, 4.036, 10.358], [8.343, 4.036, 10.358], [4.172, 12.086, 10.494], [8.347, 12.086, 10.494], [4.163, 1.434, 12.411], [8.337, 1.434, 12.411], [4.164, 7.662, 12.526], [8.338, 7.662, 12.526], [6.255, 10.814, 12.564], [2.08, 10.814, 12.564], [6.254, 4.521, 12.58], [2.08, 4.521, 12.58], [8.342, 10.141, 12.823], [4.168, 10.141, 12.823], [4.167, 3.793, 12.992], [8.342, 3.793, 12.992], [2.079, 8.418, 13.164], [6.253, 8.418, 13.164], [6.253, 2.136, 13.197], [2.078, 2.136, 13.196], [1.037, 12.405, 14.002], [5.211, 12.405, 14.002], [3.118, 12.405, 14.003], [7.293, 12.405, 14.003], [7.284, 6.115, 14.007], [3.109, 6.115, 14.007], [5.22, 6.115, 14.008], [1.045, 6.115, 14.008], [4.165, 8.506, 14.741], [8.34, 8.506, 14.741], [6.253, 9.987, 14.742], [2.078, 9.987, 14.742], [8.34, 2.214, 14.762], [4.166, 2.214, 14.762], [2.078, 3.716, 14.775], [6.252, 3.716, 14.775], [8.34, 10.797, 15.548], [4.165, 10.796, 15.547], [8.339, 4.529, 15.568], [4.164, 4.529, 15.568], [2.078, 7.694, 15.59], [6.252, 7.694, 15.59], [6.253, 1.428, 15.612], [2.078, 1.428, 15.612], [8.339, 6.898, 16.382], [4.165, 6.898, 16.382], [4.166, 0.623, 16.396], [8.34, 0.623, 16.396], [2.078, 11.607, 16.402], [6.252, 11.607, 16.402], [6.251, 5.348, 16.407], [2.077, 5.348, 16.407], [7.293, 9.253, 17.203], [7.297, 2.986, 17.212], [3.119, 9.253, 17.202], [3.123, 2.986, 17.212], [5.208, 9.253, 17.203], [5.205, 2.987, 17.212], [1.033, 9.253, 17.203], [1.03, 2.987, 17.212], [4.165, 11.599, 17.994], [4.164, 5.345, 17.996], [8.34, 11.599, 17.995], [8.339, 5.345, 17.996], [6.254, 0.622, 18.007], [6.252, 6.891, 18.0], [2.078, 0.622, 18.007], [2.077, 6.891, 18.0], [6.253, 10.811, 18.823], [6.252, 4.555, 18.822], [2.078, 10.811, 18.823], [2.077, 4.556, 18.82], [4.163, 7.687, 18.816], [4.166, 1.416, 18.821], [8.338, 7.688, 18.816], [8.34, 1.416, 18.822], [4.165, 10.021, 19.649], [4.165, 3.761, 19.634], [8.339, 10.022, 19.65], [8.339, 3.761, 19.634], [6.25, 8.474, 19.65], [6.253, 2.211, 19.635], [2.076, 8.474, 19.65], [2.078, 2.211, 19.634], [7.293, 6.124, 20.433], [7.298, 12.37, 20.44], [3.118, 6.123, 20.433], [3.123, 12.369, 20.438], [5.203, 6.124, 20.433], [5.208, 12.369, 20.438], [1.028, 6.124, 20.433], [1.032, 12.37, 20.44]]}, "structure_relaxed_in_r2scan": {"lattice_angstrom": [[8.349, 0.0, 0.0], [0.0, 12.523, 0.0], [2.792, 0.787, 37.76]], "species": ["Cr", "Cr", "Cr", "Cr", "Cr", "Cr", "Cr", "Cr", "Si", "Si", "Si", "Si", "Si", "Si", "Si", "Si", "Cr", "Cr", "Cr", "Cr", "Cr", "Cr", "Cr", "Cr", "Cr", "Cr", "Cr", "Cr", "Cr", "Cr", "Cr", "Cr", "Cr", "Cr", "Cr", "Cr", "Cr", "Cr", "Cr", "Cr", "P", "P", "P", "P", "P", "P", "P", "P", "In", "In", "In", "In", "In", "In", "P", "P", "P", "P", "P", "P", "In", "In", "In", "In", "In", "In", "P", "P", "P", "P", "P", "P", "In", "In", "In", "In", "In", "In", "P", "P", "P", "P", "P", "P", "In", "In", "In", "In", "In", "In", "P", "P", "P", "P", "P", "P", "In", "In", "In", "In", "In", "In", "P", "P", "P", "P", "P", "P", "In", "In", "In", "In", "In", "In", "P", "P", "P", "P", "P", "P", "In", "In", "In", "In", "In", "In", "P", "P", "P", "P", "P", "P", "In", "In", "In", "In", "In", "In", "P", "P", "P", "P", "P", "P", "P", "P", "Cr", "Cr", "Cr", "Cr", "Cr", "Cr", "Cr", "Cr", "Cr", "Cr", "Cr", "Cr", "Cr", "Cr", "Cr", "Cr", "Cr", "Cr", "Cr", "Cr", "Cr", "Cr", "Cr", "Cr", "Si", "Si", "Si", "Si", "Si", "Si", "Si", "Si", "Cr", "Cr", "Cr", "Cr", "Cr", "Cr", "Cr", "Cr", "Cr", "Cr", "Cr", "Cr", "Cr", "Cr", "Cr", "Cr", "Cr", "Cr", "Cr", "Cr", "Cr", "Cr", "Cr", "Cr", "Si", "Si", "Si", "Si", "Si", "Si", "Si", "Si", "Cr", "Cr", "Cr", "Cr", "Cr", "Cr", "Cr", "Cr", "Cr", "Cr", "Cr", "Cr", "Cr", "Cr", "Cr", "Cr"], "cartesian_positions_angstrom": [[7.642, 9.36, -16.475], [7.642, 3.109, -16.492], [3.469, 9.359, -16.474], [1.385, 1.528, -16.494], [1.38, 7.799, -16.47], [5.553, 7.8, -16.472], [3.466, 3.108, -16.491], [5.558, 1.528, -16.492], [7.65, 0.734, -15.686], [3.477, 0.74, -15.675], [1.378, 3.899, -15.682], [5.549, 3.896, -15.681], [1.386, 10.162, -15.616], [3.463, 6.992, -15.618], [5.558, 10.167, -15.612], [7.638, 6.992, -15.617], [1.392, -0.071, -14.823], [7.633, 4.698, -14.786], [3.463, 4.698, -14.784], [5.564, -0.062, -14.805], [7.649, 10.95, -14.811], [1.372, 6.203, -14.815], [3.473, 10.953, -14.804], [5.549, 6.204, -14.814], [0.349, 2.308, -14.1], [6.597, 2.308, -14.116], [2.424, 2.318, -14.104], [4.528, 2.31, -14.071], [4.501, 8.586, -14.043], [0.325, 8.588, -14.044], [2.428, 8.582, -14.033], [6.604, 8.582, -14.038], [7.657, 0.115, -13.266], [3.497, 0.118, -13.252], [1.366, 4.507, -13.241], [5.551, 4.513, -13.242], [1.395, 10.89, -13.035], [5.567, 10.915, -13.028], [3.44, 6.31, -12.995], [7.614, 6.283, -12.98], [1.334, 6.972, -12.638], [5.516, 6.974, -12.636], [3.464, 3.895, -12.545], [7.643, 3.86, -12.536], [7.667, 10.205, -12.593], [3.499, 10.198, -12.588], [1.399, 0.754, -12.531], [5.581, 0.782, -12.465], [1.771, 10.502, -10.374], [5.944, 10.514, -10.371], [2.741, 6.254, -10.358], [6.901, 6.242, -10.343], [6.794, 2.041, -10.314], [1.368, 2.036, -10.184], [2.077, 4.196, -8.924], [6.271, 8.366, -8.947], [6.233, 4.19, -8.918], [2.101, 8.364, -8.943], [2.106, 12.499, -8.798], [6.287, 12.504, -8.791], [4.198, 12.535, -7.344], [4.155, 4.172, -7.413], [4.183, 8.364, -7.403], [0.021, 12.478, -7.315], [-0.025, 4.209, -7.404], [0.007, 8.359, -7.42], [4.176, 2.11, -5.896], [4.169, 6.267, -5.921], [4.179, 10.43, -5.894], [0.003, 2.104, -5.912], [-0.003, 6.281, -5.913], [0.005, 10.395, -5.876], [6.262, 10.436, -4.428], [6.262, 2.087, -4.428], [6.262, 6.262, -4.428], [2.087, 10.436, -4.428], [2.087, 2.087, -4.428], [2.087, 6.262, -4.428], [6.262, 0.0, -2.952], [6.262, 4.174, -2.952], [6.262, 8.349, -2.952], [2.087, 0.0, -2.952], [2.087, 4.174, -2.952], [2.087, 8.349, -2.952], [0.0, 8.349, -1.476], [0.0, 12.524, -1.476], [0.0, 4.174, -1.476], [4.174, 8.349, -1.476], [4.174, 12.524, -1.476], [4.174, 4.174, -1.476], [0.0, 10.436, 0.0], [0.0, 2.087, 0.0], [0.0, 6.262, 0.0], [4.174, 10.436, 0.0], [4.174, 2.087, 0.0], [4.174, 6.262, 0.0], [2.087, 6.262, 1.476], [2.087, 10.436, 1.476], [2.087, 2.087, 1.476], [6.262, 6.262, 1.476], [6.262, 10.436, 1.476], [6.262, 2.087, 1.476], [2.087, 8.349, 2.952], [2.087, 0.0, 2.952], [2.087, 4.174, 2.952], [6.262, 8.349, 2.952], [6.262, 0.0, 2.952], [6.262, 4.174, 2.952], [4.174, 4.174, 4.428], [4.174, 8.349, 4.428], [4.174, 12.524, 4.428], [0.0, 4.174, 4.428], [0.0, 8.349, 4.428], [0.0, 0.0, 4.428], [4.174, 6.267, 5.919], [4.174, 10.444, 5.884], [4.174, 2.073, 5.922], [-0.0, 6.267, 5.919], [0.0, 10.444, 5.885], [-0.001, 2.073, 5.922], [6.261, 2.016, 7.41], [6.262, 6.277, 7.399], [6.262, 10.461, 7.35], [2.087, 2.016, 7.41], [2.087, 6.277, 7.399], [2.087, 10.461, 7.351], [6.261, 4.148, 8.839], [2.086, 4.148, 8.839], [2.088, 8.395, 8.867], [6.262, 8.395, 8.867], [6.261, 12.47, 8.948], [2.086, 12.47, 8.949], [8.35, 9.026, 10.233], [4.176, 9.026, 10.233], [4.174, 4.044, 10.351], [8.348, 4.044, 10.351], [4.173, 12.144, 10.481], [8.348, 12.143, 10.481], [4.174, 1.545, 12.38], [8.349, 1.545, 12.379], [4.173, 7.732, 12.479], [8.347, 7.731, 12.478], [6.26, 10.932, 12.573], [2.086, 10.932, 12.574], [6.26, 4.605, 12.61], [2.086, 4.604, 12.61], [8.348, 10.282, 12.782], [4.174, 10.28, 12.783], [4.173, 3.91, 12.996], [8.347, 3.91, 12.997], [2.085, 8.45, 13.15], [6.26, 8.451, 13.15], [6.261, 2.17, 13.187], [2.086, 2.17, 13.187], [1.015, 12.526, 14.029], [5.189, 12.526, 14.029], [3.158, 12.526, 14.028], [7.332, 12.526, 14.028], [7.314, 6.213, 14.03], [3.14, 6.213, 14.031], [5.206, 6.213, 14.029], [1.032, 6.213, 14.029], [4.172, 8.614, 14.691], [8.347, 8.614, 14.69], [6.261, 10.11, 14.724], [2.086, 10.11, 14.724], [8.348, 2.352, 14.763], [4.174, 2.353, 14.764], [2.086, 3.849, 14.798], [6.261, 3.849, 14.798], [8.348, 10.891, 15.565], [4.174, 10.891, 15.565], [8.348, 4.64, 15.592], [4.173, 4.64, 15.593], [2.085, 7.817, 15.6], [6.26, 7.817, 15.6], [6.261, 1.544, 15.632], [2.087, 1.544, 15.632], [8.347, 7.04, 16.408], [4.173, 7.041, 16.408], [4.174, 0.747, 16.433], [8.348, 0.747, 16.434], [2.087, 11.708, 16.413], [6.261, 11.708, 16.415], [6.26, 5.464, 16.428], [2.086, 5.464, 16.427], [7.304, 9.37, 17.221], [7.306, 3.106, 17.234], [3.13, 9.371, 17.221], [3.132, 3.106, 17.234], [5.217, 9.37, 17.221], [5.216, 3.105, 17.234], [1.042, 9.371, 17.221], [1.041, 3.105, 17.233], [4.174, 11.707, 18.02], [4.173, 5.46, 18.025], [8.348, 11.707, 18.02], [8.347, 5.46, 18.026], [6.262, 0.744, 18.035], [6.26, 7.016, 18.028], [2.087, 0.744, 18.034], [2.085, 7.016, 18.029], [6.26, 10.925, 18.847], [6.26, 4.672, 18.852], [2.086, 10.926, 18.846], [2.085, 4.673, 18.852], [4.172, 7.807, 18.848], [4.174, 1.534, 18.851], [8.347, 7.807, 18.847], [8.349, 1.534, 18.851], [4.172, 10.143, 19.696], [4.173, 3.894, 19.666], [8.348, 10.143, 19.696], [8.348, 3.892, 19.667], [6.26, 8.591, 19.689], [6.261, 2.317, 19.674], [2.085, 8.59, 19.689], [2.087, 2.318, 19.671], [7.303, 6.249, 20.481], [7.309, 12.486, 20.477], [3.128, 6.249, 20.48], [3.135, 12.484, 20.476], [5.218, 6.248, 20.48], [5.218, 12.487, 20.479], [1.042, 6.248, 20.481], [1.041, 12.487, 20.479]]}}, {"contact_face": "(110)", "contact_strains_percent": [-1.2, -6.8], "area_angstrom2": 104.6, "formula": "Cr96In48P56Si25", "electron_barrier_eV": 0.4, "hole_barrier_eV": 0.93, "interface_energy_J_per_m2": 0.97, "rough_electron_barriers_at_the_semiconductors_upper_and_lower_faces_from_the_field_in_its_middle_eV": [0.34, 0.47], "k_mesh": [4, 2, 1], "largest_force_eV_per_angstrom": 0.107, "relaxation_settled": true, "thickest_mixed_layer_angstrom": 0.1, "contact_atoms": 121, "contact_atoms_over_3.6_angstrom_from_the_semiconductors": 73, "structure_from_the_learned_potential": {"lattice_angstrom": [[4.174, 4.174, 0.0], [-12.523, 12.523, 0.0], [-3.126, 5.812, 37.725]], "species": ["Cr", "Cr", "Cr", "Cr", "Cr", "Cr", "Cr", "Cr", "Si", "Si", "Si", "Si", "Si", "Si", "Si", "Si", "Cr", "Cr", "Cr", "Cr", "Cr", "Cr", "Cr", "Cr", "Cr", "Cr", "Cr", "Cr", "Cr", "Cr", "Cr", "Cr", "Cr", "Cr", "Cr", "Cr", "Cr", "Cr", "Cr", "Cr", "P", "P", "P", "P", "P", "P", "P", "In", "In", "In", "In", "In", "In", "P", "P", "P", "P", "P", "P", "In", "In", "In", "In", "In", "In", "P", "P", "P", "P", "P", "P", "In", "In", "In", "In", "In", "In", "P", "P", "P", "P", "P", "P", "In", "In", "In", "In", "In", "In", "P", "P", "P", "P", "P", "P", "In", "In", "In", "In", "In", "In", "P", "P", "P", "P", "P", "P", "In", "In", "In", "In", "In", "In", "P", "P", "P", "P", "P", "P", "In", "In", "In", "In", "In", "In", "P", "P", "P", "P", "P", "P", "In", "In", "In", "In", "In", "In", "Si", "P", "P", "P", "P", "P", "P", "P", "Cr", "Cr", "Cr", "Cr", "Cr", "Cr", "Cr", "Cr", "Cr", "Cr", "Cr", "Cr", "Cr", "Cr", "Cr", "Cr", "Cr", "Cr", "Cr", "Cr", "Cr", "Cr", "Cr", "Cr", "Si", "Si", "Si", "Si", "Si", "Si", "Si", "Si", "Cr", "Cr", "Cr", "Cr", "Cr", "Cr", "Cr", "Cr", "Cr", "Cr", "Cr", "Cr", "Cr", "Cr", "Cr", "Cr", "Cr", "Cr", "Cr", "Cr", "Cr", "Cr", "Cr", "Cr", "Si", "Si", "Si", "Si", "Si", "Si", "Si", "Si", "Cr", "Cr", "Cr", "Cr", "Cr", "Cr", "Cr", "Cr", "Cr", "Cr", "Cr", "Cr", "Cr", "Cr", "Cr", "Cr"], "cartesian_positions_angstrom": [[-1.248, 6.014, -16.316], [-3.873, 6.521, -16.311], [1.891, 2.878, -16.304], [-0.737, 3.388, -16.308], [-7.016, 9.633, -16.291], [-4.39, 9.136, -16.295], [-10.123, 12.777, -16.28], [-7.515, 12.262, -16.282], [0.321, 1.305, -15.493], [-2.819, 4.442, -15.497], [0.841, 4.97, -15.49], [-2.308, 8.099, -15.483], [-5.436, 11.213, -15.469], [-5.965, 7.55, -15.476], [-9.102, 10.682, -15.463], [-8.538, 14.359, -15.452], [-1.798, 2.35, -14.664], [2.945, 3.95, -14.642], [-8.061, 8.571, -14.629], [-0.188, 7.07, -14.637], [-6.453, 13.305, -14.631], [-3.343, 10.186, -14.628], [-4.932, 5.46, -14.614], [-11.174, 11.724, -14.491], [-2.549, 6.263, -13.923], [-5.711, 9.369, -13.908], [-7.283, 10.929, -13.895], [0.594, 3.144, -13.911], [-0.98, 4.728, -13.908], [-10.382, 14.106, -13.896], [-8.839, 12.51, -13.871], [-4.14, 7.799, -13.87], [-0.199, 0.884, -13.089], [-3.316, 3.964, -13.071], [-1.765, 8.578, -13.059], [-5.026, 11.59, -12.947], [-8.097, 14.839, -12.956], [-6.385, 7.071, -12.941], [1.283, 5.44, -12.962], [-9.503, 10.232, -12.925], [-1.238, 2.909, -12.463], [-6.994, 12.782, -12.439], [-3.858, 9.612, -12.416], [2.4, 3.438, -12.393], [-7.536, 9.075, -12.36], [-0.736, 6.504, -12.329], [-4.292, 6.014, -12.293], [-10.557, 12.669, -11.606], [-5.963, 10.429, -10.492], [-2.383, 6.229, -10.306], [-6.252, 6.344, -10.28], [-10.051, 10.166, -10.222], [1.831, 6.072, -10.202], [-10.453, 12.427, -8.978], [-2.116, 4.117, -8.874], [-2.108, 8.37, -8.866], [-6.206, 8.427, -8.803], [2.042, 3.887, -8.972], [-6.226, 12.354, -8.744], [-4.136, 12.562, -7.306], [-8.414, 12.596, -7.423], [-0.0, 8.319, -7.363], [-4.149, 8.37, -7.316], [4.09, 4.199, -7.507], [0.075, 4.137, -7.409], [-8.351, 10.497, -5.903], [-8.347, 14.66, -5.931], [-4.176, 6.25, -5.908], [-4.155, 10.454, -5.873], [-0.004, 2.059, -5.924], [-0.014, 6.23, -5.914], [-6.262, 6.262, -4.428], [-6.262, 10.436, -4.428], [2.087, 6.262, -4.428], [-2.087, 6.262, -4.428], [-6.262, 14.611, -4.428], [-10.436, 14.611, -4.428], [-6.262, 8.349, -2.952], [-6.262, 12.524, -2.952], [-2.087, 4.174, -2.952], [-2.087, 8.349, -2.952], [-10.436, 12.524, -2.952], [2.087, 4.174, -2.952], [0.0, 8.349, -1.476], [-4.174, 8.349, -1.476], [4.174, 4.174, -1.476], [0.0, 4.174, -1.476], [-4.174, 12.524, -1.476], [-8.349, 12.524, -1.476], [-4.174, 6.262, 0.0], [-4.174, 10.436, 0.0], [0.0, 2.087, 0.0], [0.0, 6.262, 0.0], [-8.349, 10.436, 0.0], [-8.349, 14.611, 0.0], [2.087, 6.262, 1.476], [-2.087, 6.262, 1.476], [-6.262, 14.611, 1.476], [-10.436, 14.611, 1.476], [-2.087, 10.436, 1.476], [-6.262, 10.436, 1.476], [-2.087, 4.174, 2.952], [-2.087, 8.349, 2.952], [-10.436, 12.524, 2.952], [2.087, 4.174, 2.952], [-6.262, 8.349, 2.952], [-6.262, 12.524, 2.952], [4.174, 4.174, 4.428], [0.0, 4.174, 4.428], [-4.174, 12.524, 4.428], [-8.349, 12.524, 4.428], [0.0, 8.349, 4.428], [-4.174, 8.349, 4.428], [0.0, 2.087, 5.888], [0.006, 6.265, 5.92], [-8.411, 10.443, 5.886], [-8.358, 14.61, 5.913], [-4.115, 6.25, 5.899], [-4.167, 10.432, 5.941], [-6.283, 14.638, 7.418], [-10.457, 14.588, 7.371], [-2.004, 10.383, 7.376], [-6.344, 10.457, 7.35], [2.109, 6.288, 7.374], [-2.067, 6.248, 7.435], [2.091, 4.174, 8.803], [-6.269, 8.341, 8.789], [-6.4, 12.553, 8.877], [-1.985, 8.308, 8.944], [-10.518, 12.547, 8.942], [-1.992, 4.155, 8.945], [-4.227, 11.948, 10.086], [-4.188, 9.069, 10.106], [0.109, 7.921, 10.463], [-8.446, 13.016, 10.451], [4.053, 4.259, 10.48], [0.132, 4.125, 10.49], [-7.978, 8.225, 12.596], [-4.403, 8.641, 12.668], [-4.938, 5.089, 12.699], [-1.822, 1.872, 12.692], [1.912, 2.444, 12.693], [-7.475, 11.752, 12.708], [-11.148, 11.251, 12.726], [-1.284, 5.595, 12.724], [-8.636, 13.791, 13.135], [0.379, 7.222, 13.154], [3.575, 4.114, 13.168], [0.683, 4.373, 13.17], [-5.462, 10.702, 13.331], [-5.898, 13.432, 13.354], [-2.355, 7.595, 13.357], [-2.778, 10.283, 13.362], [-10.903, 13.123, 14.166], [0.047, 2.154, 14.17], [-1.521, 3.714, 14.17], [-3.091, 5.277, 14.192], [-9.329, 11.558, 14.188], [-4.635, 6.86, 14.215], [-6.196, 8.425, 14.223], [-7.771, 9.987, 14.228], [1.853, 5.526, 14.918], [2.417, 2.962, 14.916], [-4.404, 11.797, 14.916], [-1.257, 8.636, 14.934], [-0.698, 6.071, 14.932], [-7.554, 14.943, 14.932], [-6.984, 12.379, 14.932], [-3.833, 9.222, 14.94], [-0.222, 0.33, 15.753], [0.319, 3.983, 15.755], [-9.084, 13.393, 15.756], [-3.34, 3.444, 15.765], [-9.61, 9.733, 15.785], [-6.468, 6.591, 15.788], [-2.805, 7.105, 15.79], [-5.942, 10.261, 15.791], [1.362, 1.909, 16.574], [-1.265, 2.401, 16.577], [-1.757, 5.026, 16.587], [-10.666, 11.809, 16.579], [-8.035, 11.307, 16.601], [-4.382, 5.533, 16.604], [-7.518, 8.678, 16.602], [-4.892, 8.165, 16.607], [-5.69, 12.08, 17.391], [-8.825, 15.205, 17.394], [0.575, 5.801, 17.4], [-2.548, 8.937, 17.394], [-4.118, 10.509, 17.394], [-7.264, 13.642, 17.392], [2.136, 4.243, 17.394], [-0.983, 7.371, 17.4], [-9.088, 10.25, 18.183], [0.298, 0.845, 18.18], [-2.819, 3.968, 18.187], [-5.947, 7.111, 18.189], [-6.467, 9.732, 18.186], [-9.602, 12.868, 18.182], [-0.204, 3.466, 18.185], [-3.328, 6.592, 18.19], [-8.037, 8.166, 19.005], [-11.171, 11.292, 19.007], [-1.775, 1.897, 19.016], [-4.894, 5.026, 19.015], [-7.517, 11.815, 19.008], [1.871, 2.416, 19.008], [-1.252, 5.544, 19.018], [-4.375, 8.685, 19.008], [-5.95, 13.386, 19.835], [3.445, 3.989, 19.836], [0.321, 7.112, 19.851], [-2.803, 10.257, 19.83], [-5.429, 10.767, 19.831], [-8.574, 13.892, 19.833], [0.825, 4.492, 19.841], [-2.292, 7.631, 19.836], [-7.776, 9.988, 20.63], [-10.915, 13.11, 20.628], [-1.51, 3.722, 20.646], [-4.64, 6.86, 20.624], [-6.208, 8.424, 20.62], [-9.344, 11.55, 20.629], [0.051, 2.147, 20.633], [-3.071, 5.288, 20.646]]}, "structure_relaxed_in_r2scan": {"lattice_angstrom": [[4.174, 4.174, 0.0], [-12.523, 12.523, 0.0], [-3.139, 5.825, 37.75]], "species": ["Cr", "Cr", "Cr", "Cr", "Cr", "Cr", "Cr", "Cr", "Si", "Si", "Si", "Si", "Si", "Si", "Si", "Si", "Cr", "Cr", "Cr", "Cr", "Cr", "Cr", "Cr", "Cr", "Cr", "Cr", "Cr", "Cr", "Cr", "Cr", "Cr", "Cr", "Cr", "Cr", "Cr", "Cr", "Cr", "Cr", "Cr", "Cr", "P", "P", "P", "P", "P", "P", "P", "In", "In", "In", "In", "In", "In", "P", "P", "P", "P", "P", "P", "In", "In", "In", "In", "In", "In", "P", "P", "P", "P", "P", "P", "In", "In", "In", "In", "In", "In", "P", "P", "P", "P", "P", "P", "In", "In", "In", "In", "In", "In", "P", "P", "P", "P", "P", "P", "In", "In", "In", "In", "In", "In", "P", "P", "P", "P", "P", "P", "In", "In", "In", "In", "In", "In", "P", "P", "P", "P", "P", "P", "In", "In", "In", "In", "In", "In", "P", "P", "P", "P", "P", "P", "In", "In", "In", "In", "In", "In", "Si", "P", "P", "P", "P", "P", "P", "P", "Cr", "Cr", "Cr", "Cr", "Cr", "Cr", "Cr", "Cr", "Cr", "Cr", "Cr", "Cr", "Cr", "Cr", "Cr", "Cr", "Cr", "Cr", "Cr", "Cr", "Cr", "Cr", "Cr", "Cr", "Si", "Si", "Si", "Si", "Si", "Si", "Si", "Si", "Cr", "Cr", "Cr", "Cr", "Cr", "Cr", "Cr", "Cr", "Cr", "Cr", "Cr", "Cr", "Cr", "Cr", "Cr", "Cr", "Cr", "Cr", "Cr", "Cr", "Cr", "Cr", "Cr", "Cr", "Si", "Si", "Si", "Si", "Si", "Si", "Si", "Si", "Cr", "Cr", "Cr", "Cr", "Cr", "Cr", "Cr", "Cr", "Cr", "Cr", "Cr", "Cr", "Cr", "Cr", "Cr", "Cr"], "cartesian_positions_angstrom": [[-1.236, 6.001, -16.324], [-3.865, 6.506, -16.327], [1.906, 2.858, -16.303], [-0.727, 3.377, -16.31], [-6.99, 9.623, -16.288], [-4.377, 9.128, -16.303], [-10.122, 12.759, -16.268], [-7.498, 12.25, -16.275], [0.324, 1.301, -15.479], [-2.809, 4.414, -15.489], [0.852, 4.959, -15.485], [-2.295, 8.093, -15.481], [-5.408, 11.21, -15.468], [-5.956, 7.536, -15.471], [-9.078, 10.661, -15.45], [-8.517, 14.345, -15.421], [-1.789, 2.323, -14.631], [2.954, 3.949, -14.646], [-8.035, 8.565, -14.595], [-0.188, 7.048, -14.626], [-6.415, 13.296, -14.593], [-3.327, 10.181, -14.609], [-4.915, 5.449, -14.63], [-11.154, 11.726, -14.456], [-2.546, 6.25, -13.954], [-5.689, 9.36, -13.905], [-7.241, 10.918, -13.884], [0.589, 3.15, -13.907], [-0.978, 4.702, -13.891], [-10.377, 14.095, -13.89], [-8.827, 12.49, -13.851], [-4.114, 7.786, -13.879], [-0.142, 0.856, -13.043], [-3.328, 3.962, -13.068], [-1.718, 8.552, -13.059], [-5.068, 11.52, -12.885], [-8.097, 14.843, -12.919], [-6.305, 7.073, -12.907], [1.234, 5.403, -12.923], [-9.45, 10.278, -12.891], [-1.231, 2.869, -12.421], [-6.979, 12.792, -12.419], [-3.808, 9.604, -12.398], [2.413, 3.439, -12.412], [-7.538, 9.012, -12.358], [-0.744, 6.49, -12.268], [-4.259, 6.01, -12.246], [-10.516, 12.657, -11.597], [-5.916, 10.501, -10.437], [-2.406, 6.219, -10.264], [-6.215, 6.391, -10.274], [-10.027, 10.183, -10.183], [1.753, 6.027, -10.216], [-10.45, 12.467, -8.989], [-2.132, 4.076, -8.877], [-2.104, 8.397, -8.879], [-6.242, 8.479, -8.819], [2.05, 3.849, -9.005], [-6.246, 12.385, -8.713], [-4.145, 12.575, -7.288], [-8.442, 12.602, -7.404], [-0.005, 8.319, -7.356], [-4.153, 8.386, -7.342], [4.082, 4.189, -7.521], [0.073, 4.112, -7.433], [-8.354, 10.509, -5.891], [-8.348, 14.667, -5.92], [-4.177, 6.266, -5.913], [-4.158, 10.459, -5.874], [-0.006, 2.048, -5.922], [-0.016, 6.216, -5.919], [-6.262, 6.262, -4.428], [-6.262, 10.436, -4.428], [2.087, 6.262, -4.428], [-2.087, 6.262, -4.428], [-6.262, 14.611, -4.428], [-10.436, 14.611, -4.428], [-6.262, 8.349, -2.952], [-6.262, 12.524, -2.952], [-2.087, 4.174, -2.952], [-2.087, 8.349, -2.952], [-10.436, 12.524, -2.952], [2.087, 4.174, -2.952], [0.0, 8.349, -1.476], [-4.174, 8.349, -1.476], [4.174, 4.174, -1.476], [0.0, 4.174, -1.476], [-4.174, 12.524, -1.476], [-8.349, 12.524, -1.476], [-4.174, 6.262, 0.0], [-4.174, 10.436, 0.0], [0.0, 2.087, 0.0], [0.0, 6.262, 0.0], [-8.349, 10.436, 0.0], [-8.349, 14.611, 0.0], [2.087, 6.262, 1.476], [-2.087, 6.262, 1.476], [-6.262, 14.611, 1.476], [-10.436, 14.611, 1.476], [-2.087, 10.436, 1.476], [-6.262, 10.436, 1.476], [-2.087, 4.174, 2.952], [-2.087, 8.349, 2.952], [-10.436, 12.524, 2.952], [2.087, 4.174, 2.952], [-6.262, 8.349, 2.952], [-6.262, 12.524, 2.952], [4.174, 4.174, 4.428], [0.0, 4.174, 4.428], [-4.174, 12.524, 4.428], [-8.349, 12.524, 4.428], [0.0, 8.349, 4.428], [-4.174, 8.349, 4.428], [-0.002, 2.088, 5.891], [0.01, 6.265, 5.926], [-8.411, 10.444, 5.887], [-8.362, 14.61, 5.92], [-4.119, 6.251, 5.898], [-4.178, 10.433, 5.934], [-6.28, 14.629, 7.422], [-10.465, 14.572, 7.378], [-2.014, 10.38, 7.367], [-6.347, 10.458, 7.357], [2.115, 6.296, 7.384], [-2.07, 6.246, 7.434], [2.088, 4.17, 8.812], [-6.289, 8.329, 8.771], [-6.399, 12.547, 8.887], [-1.986, 8.311, 8.934], [-10.522, 12.532, 8.951], [-1.987, 4.164, 8.957], [-4.23, 11.879, 10.065], [-4.2, 9.046, 10.038], [0.107, 7.889, 10.423], [-8.446, 13.058, 10.402], [4.062, 4.166, 10.454], [0.128, 4.206, 10.471], [-7.994, 8.216, 12.58], [-4.383, 8.651, 12.63], [-4.934, 5.074, 12.66], [-1.837, 1.851, 12.655], [1.925, 2.467, 12.658], [-7.466, 11.776, 12.661], [-11.176, 11.239, 12.674], [-1.252, 5.612, 12.682], [-8.688, 13.753, 13.076], [0.427, 7.26, 13.096], [3.605, 4.148, 13.124], [0.662, 4.346, 13.13], [-5.502, 10.664, 13.261], [-5.854, 13.481, 13.296], [-2.402, 7.557, 13.307], [-2.735, 10.312, 13.345], [-10.908, 13.13, 14.142], [0.046, 2.159, 14.145], [-1.517, 3.71, 14.149], [-3.069, 5.279, 14.178], [-9.345, 11.568, 14.164], [-4.625, 6.854, 14.203], [-6.201, 8.426, 14.173], [-7.775, 9.996, 14.199], [1.858, 5.534, 14.867], [2.418, 2.958, 14.863], [-4.411, 11.796, 14.868], [-1.24, 8.644, 14.886], [-0.69, 6.073, 14.882], [-7.558, 14.945, 14.867], [-6.988, 12.375, 14.88], [-3.83, 9.224, 14.893], [-0.229, 0.325, 15.73], [0.328, 3.991, 15.734], [-9.077, 13.399, 15.732], [-3.341, 3.44, 15.742], [-9.623, 9.725, 15.75], [-6.472, 6.586, 15.761], [-2.788, 7.12, 15.763], [-5.937, 10.263, 15.757], [1.359, 1.909, 16.56], [-1.259, 2.409, 16.568], [-1.758, 5.029, 16.571], [-10.663, 11.811, 16.557], [-8.041, 11.302, 16.572], [-4.376, 5.54, 16.583], [-7.523, 8.681, 16.57], [-4.891, 8.161, 16.586], [-5.687, 12.078, 17.373], [-8.824, 15.207, 17.392], [0.577, 5.805, 17.4], [-2.547, 8.941, 17.386], [-4.118, 10.511, 17.382], [-7.26, 13.646, 17.377], [2.136, 4.248, 17.395], [-0.984, 7.368, 17.393], [-9.081, 10.254, 18.175], [0.303, 0.849, 18.176], [-2.817, 3.973, 18.183], [-5.945, 7.114, 18.183], [-6.465, 9.73, 18.176], [-9.602, 12.865, 18.17], [-0.211, 3.464, 18.185], [-3.331, 6.59, 18.191], [-8.037, 8.168, 18.999], [-11.166, 11.288, 19.003], [-1.778, 1.9, 19.028], [-4.894, 5.023, 19.021], [-7.511, 11.813, 18.998], [1.872, 2.418, 19.011], [-1.254, 5.548, 19.022], [-4.376, 8.687, 19.009], [-5.95, 13.383, 19.841], [3.442, 3.987, 19.842], [0.32, 7.108, 19.875], [-2.806, 10.257, 19.843], [-5.423, 10.772, 19.836], [-8.569, 13.898, 19.839], [0.83, 4.493, 19.857], [-2.294, 7.637, 19.846], [-7.776, 9.987, 20.644], [-10.911, 13.113, 20.624], [-1.513, 3.729, 20.669], [-4.638, 6.861, 20.631], [-6.207, 8.424, 20.629], [-9.343, 11.552, 20.635], [0.052, 2.151, 20.638], [-3.068, 5.289, 20.671]]}}, {"contact_face": "(100)", "contact_strains_percent": [4.2, 4.2], "area_angstrom2": 87.1, "formula": "Cr88In40P48Si28", "electron_barrier_eV": 0.43, "hole_barrier_eV": 0.91, "interface_energy_J_per_m2": 1.6, "k_mesh": [4, 4, 1], "largest_force_eV_per_angstrom": 0.106, "relaxation_settled": true, "thickest_mixed_layer_angstrom": 0.0, "contact_atoms": 116, "contact_atoms_over_3.6_angstrom_from_the_semiconductors": 84, "structure_from_the_learned_potential": {"lattice_angstrom": [[4.174, 8.349, 0.0], [-8.349, 4.174, 0.0], [0.518, 2.325, 41.652]], "species": ["Cr", "Cr", "Cr", "Cr", "Cr", "Cr", "Cr", "Si", "Si", "Cr", "Si", "Si", "Cr", "Cr", "Cr", "Cr", "Si", "Si", "Si", "Cr", "Cr", "Cr", "Cr", "Cr", "Cr", "Cr", "Cr", "Si", "Cr", "Cr", "Cr", "Cr", "P", "P", "P", "P", "P", "P", "P", "In", "In", "In", "In", "In", "P", "P", "P", "P", "P", "In", "In", "In", "In", "In", "P", "P", "P", "P", "P", "In", "In", "In", "In", "In", "P", "P", "P", "P", "P", "In", "In", "In", "In", "In", "P", "P", "P", "P", "P", "In", "In", "In", "In", "In", "P", "P", "P", "P", "P", "In", "In", "In", "In", "In", "P", "P", "P", "P", "P", "In", "In", "In", "In", "In", "P", "P", "P", "P", "P", "In", "In", "In", "In", "In", "P", "P", "P", "P", "P", "P", "Cr", "Cr", "Cr", "Cr", "Cr", "Si", "Si", "Cr", "Cr", "Cr", "Si", "Cr", "Cr", "Cr", "Cr", "Si", "Cr", "Cr", "Cr", "Cr", "Si", "Si", "Si", "Si", "Cr", "Cr", "Cr", "Cr", "Cr", "Cr", "Cr", "Cr", "Cr", "Cr", "Cr", "Cr", "Si", "Si", "Si", "Si", "Cr", "Cr", "Cr", "Cr", "Cr", "Cr", "Cr", "Cr", "Cr", "Cr", "Cr", "Cr", "Cr", "Cr", "Cr", "Cr", "Si", "Si", "Si", "Si", "Cr", "Cr", "Cr", "Cr", "Cr", "Cr", "Cr", "Cr", "Si", "Si", "Si", "Si", "Cr", "Cr", "Cr", "Cr", "Cr", "Cr", "Cr", "Cr", "Cr", "Cr", "Cr", "Cr"], "cartesian_positions_angstrom": [[-4.201, 8.865, -16.56], [-0.032, 6.76, -16.55], [-2.127, 2.583, -16.539], [-1.061, 4.704, -16.502], [1.026, 8.883, -16.502], [-5.242, 6.781, -16.496], [-3.15, 10.985, -16.481], [1.548, 4.721, -16.476], [-2.622, 6.794, -16.471], [-6.278, 4.716, -16.462], [-0.526, 0.536, -16.439], [-4.73, 2.635, -16.43], [0.548, 2.626, -15.317], [2.611, 6.831, -15.285], [-3.671, 4.726, -15.276], [-1.574, 8.904, -15.266], [-1.616, 3.526, -14.409], [0.455, 7.724, -14.409], [-3.717, 9.838, -14.408], [-5.672, 8.294, -14.4], [-3.76, 7.337, -14.367], [0.434, 5.246, -14.324], [-1.523, 6.224, -14.317], [-1.661, 1.048, -14.301], [-3.648, 2.047, -14.288], [-7.785, 4.222, -14.247], [-5.8, 3.212, -14.22], [-5.764, 5.77, -14.21], [-3.46, 4.803, -13.188], [-1.532, 9.006, -13.187], [2.685, 7.014, -13.083], [0.511, 2.854, -13.0], [-1.068, 4.613, -12.528], [-3.293, 10.907, -12.493], [0.955, 8.818, -12.482], [1.81, 4.824, -12.46], [-2.718, 7.034, -12.382], [-0.514, 0.844, -12.284], [-4.478, 2.927, -12.295], [-6.544, 6.376, -10.694], [-2.184, 1.921, -10.375], [-1.932, 10.492, -10.278], [-1.447, 6.284, -10.226], [1.445, 6.207, -10.199], [-6.263, 4.329, -8.98], [-2.104, 4.105, -8.935], [-6.276, 8.255, -8.868], [-2.052, 8.394, -8.814], [2.086, 8.267, -8.768], [0.01, 8.388, -7.285], [-4.187, 4.216, -7.445], [-4.208, 8.363, -7.401], [0.053, -0.018, -7.399], [-0.02, 4.096, -7.388], [-4.178, 2.157, -5.898], [-4.165, 6.271, -5.925], [-4.162, 10.433, -5.909], [-0.001, 2.044, -5.892], [-0.012, 6.224, -5.919], [2.087, 6.262, -4.428], [-2.087, 2.087, -4.428], [-2.087, 6.262, -4.428], [-2.087, 10.436, -4.428], [-6.262, 6.262, -4.428], [2.087, 8.349, -2.952], [-2.087, 4.174, -2.952], [-2.087, 8.349, -2.952], [-6.262, 4.174, -2.952], [2.087, 4.174, -2.952], [-4.174, 8.349, -1.476], [0.0, 0.0, -1.476], [0.0, 4.174, -1.476], [0.0, 8.349, -1.476], [-4.174, 4.174, -1.476], [-4.174, 10.436, 0.0], [0.0, 2.087, 0.0], [0.0, 6.262, 0.0], [-4.174, 2.087, 0.0], [-4.174, 6.262, 0.0], [-2.087, 6.262, 1.476], [-2.087, 10.436, 1.476], [-6.262, 6.262, 1.476], [2.087, 6.262, 1.476], [-2.087, 2.087, 1.476], [-2.087, 8.349, 2.952], [-6.262, 4.174, 2.952], [2.087, 4.174, 2.952], [2.087, 8.349, 2.952], [-2.087, 4.174, 2.952], [0.0, 4.174, 4.428], [0.0, 8.349, 4.428], [-4.174, 4.174, 4.428], [-4.174, 8.349, 4.428], [0.0, 0.0, 4.428], [0.019, 6.243, 5.922], [-4.179, 2.103, 5.92], [-4.197, 6.253, 5.915], [-4.206, 10.438, 5.872], [0.055, 2.093, 5.906], [-6.25, 6.254, 7.468], [2.117, 6.237, 7.409], [-2.035, 2.132, 7.338], [-2.096, 6.262, 7.361], [-2.151, 10.448, 7.352], [-2.167, 8.346, 8.788], [1.994, 8.389, 8.795], [-2.076, 4.198, 8.894], [-6.346, 4.125, 8.922], [-6.138, 8.36, 8.985], [-4.186, 3.463, 10.266], [0.04, 4.566, 10.314], [-0.12, 8.831, 10.299], [-0.179, 0.121, 10.376], [-4.04, 7.96, 10.582], [-0.59, 7.021, 12.269], [2.376, 6.99, 12.299], [-3.879, 5.077, 12.314], [-0.176, 2.961, 12.329], [-2.281, 9.415, 12.363], [-6.781, 4.81, 12.473], [-2.968, 7.16, 12.986], [0.935, 5.145, 13.006], [-0.883, 0.738, 13.07], [-5.303, 2.992, 13.121], [0.957, 7.614, 14.144], [-5.236, 8.072, 14.153], [-3.144, 1.809, 14.165], [1.129, 2.322, 14.173], [-0.987, 8.581, 14.195], [-5.259, 5.546, 14.201], [-1.111, 5.925, 14.27], [-1.172, 3.395, 14.284], [-3.06, 4.359, 14.289], [3.176, 6.42, 14.315], [-3.275, 9.648, 14.353], [-7.386, 3.796, 14.362], [1.029, 4.969, 15.184], [-5.215, 2.873, 15.198], [-1.072, 0.781, 15.216], [-3.151, 7.067, 15.232], [0.001, 2.858, 16.362], [2.044, 7.047, 16.373], [-4.2, 4.957, 16.38], [-2.078, 9.121, 16.393], [0.508, 9.122, 16.399], [-0.54, 7.037, 16.396], [-5.756, 7.039, 16.404], [-6.798, 4.957, 16.418], [-2.63, 2.848, 16.424], [-4.726, 9.101, 16.439], [-1.585, 4.935, 16.455], [-3.688, 11.186, 16.501], [-3.152, 7.036, 17.522], [1.023, 4.945, 17.514], [-5.234, 2.863, 17.571], [-1.064, 0.775, 17.536], [-1.055, 6.003, 18.603], [-5.241, 8.078, 18.609], [-3.143, 1.814, 18.601], [-7.322, 3.926, 18.62], [-3.161, 9.646, 18.6], [1.016, 7.563, 18.586], [-5.239, 5.483, 18.592], [-1.066, 3.389, 18.586], [-1.052, 8.594, 18.593], [3.118, 6.51, 18.593], [-3.138, 4.429, 18.594], [1.033, 2.342, 18.586], [-3.15, 7.034, 19.656], [1.022, 4.947, 19.662], [-5.235, 2.862, 19.626], [-1.064, 0.776, 19.65], [-0.528, 7.057, 20.782], [-4.706, 9.143, 20.789], [-2.613, 2.884, 20.782], [-6.791, 4.978, 20.79], [-2.103, 9.127, 20.786], [2.07, 7.039, 20.782], [-4.194, 4.949, 20.791], [-0.018, 2.862, 20.786], [0.496, 9.1, 20.784], [-3.685, 11.19, 20.79], [-1.593, 4.928, 20.785], [-5.769, 7.018, 20.791], [-3.154, 7.032, 21.932], [1.025, 4.943, 21.899], [-5.239, 2.862, 21.953], [-1.062, 0.774, 21.923], [-1.05, 5.992, 22.961], [-5.246, 8.08, 22.975], [-3.138, 1.825, 22.956], [-7.323, 3.928, 22.963], [-3.162, 9.649, 22.977], [1.015, 7.561, 22.973], [-5.241, 5.481, 22.995], [-1.065, 3.388, 22.986], [-1.053, 8.592, 22.978], [3.123, 6.508, 22.974], [-3.144, 4.429, 22.992], [1.032, 2.344, 22.991], [-3.153, 7.028, 24.024], [1.028, 4.942, 24.077], [-5.236, 2.865, 24.005], [-1.061, 0.782, 24.043]]}, "structure_relaxed_in_r2scan": {"lattice_angstrom": [[4.174, 8.349, 0.0], [-8.349, 4.174, 0.0], [0.58, 2.339, 41.599]], "species": ["Cr", "Cr", "Cr", "Cr", "Cr", "Cr", "Cr", "Si", "Si", "Cr", "Si", "Si", "Cr", "Cr", "Cr", "Cr", "Si", "Si", "Si", "Cr", "Cr", "Cr", "Cr", "Cr", "Cr", "Cr", "Cr", "Si", "Cr", "Cr", "Cr", "Cr", "P", "P", "P", "P", "P", "P", "P", "In", "In", "In", "In", "In", "P", "P", "P", "P", "P", "In", "In", "In", "In", "In", "P", "P", "P", "P", "P", "In", "In", "In", "In", "In", "P", "P", "P", "P", "P", "In", "In", "In", "In", "In", "P", "P", "P", "P", "P", "In", "In", "In", "In", "In", "P", "P", "P", "P", "P", "In", "In", "In", "In", "In", "P", "P", "P", "P", "P", "In", "In", "In", "In", "In", "P", "P", "P", "P", "P", "In", "In", "In", "In", "In", "P", "P", "P", "P", "P", "P", "Cr", "Cr", "Cr", "Cr", "Cr", "Si", "Si", "Cr", "Cr", "Cr", "Si", "Cr", "Cr", "Cr", "Cr", "Si", "Cr", "Cr", "Cr", "Cr", "Si", "Si", "Si", "Si", "Cr", "Cr", "Cr", "Cr", "Cr", "Cr", "Cr", "Cr", "Cr", "Cr", "Cr", "Cr", "Si", "Si", "Si", "Si", "Cr", "Cr", "Cr", "Cr", "Cr", "Cr", "Cr", "Cr", "Cr", "Cr", "Cr", "Cr", "Cr", "Cr", "Cr", "Cr", "Si", "Si", "Si", "Si", "Cr", "Cr", "Cr", "Cr", "Cr", "Cr", "Cr", "Cr", "Si", "Si", "Si", "Si", "Cr", "Cr", "Cr", "Cr", "Cr", "Cr", "Cr", "Cr", "Cr", "Cr", "Cr", "Cr"], "cartesian_positions_angstrom": [[-4.255, 8.832, -16.522], [-0.106, 6.728, -16.512], [-2.202, 2.554, -16.503], [-1.136, 4.662, -16.466], [0.951, 8.836, -16.478], [-5.309, 6.729, -16.471], [-3.217, 10.93, -16.456], [1.48, 4.676, -16.444], [-2.691, 6.762, -16.443], [-6.339, 4.674, -16.439], [-0.597, 0.499, -16.428], [-4.798, 2.585, -16.416], [0.479, 2.581, -15.268], [2.54, 6.781, -15.276], [-3.731, 4.691, -15.26], [-1.64, 8.871, -15.249], [-1.672, 3.507, -14.342], [0.408, 7.711, -14.347], [-3.782, 9.798, -14.326], [-5.742, 8.265, -14.377], [-3.835, 7.312, -14.351], [0.379, 5.235, -14.285], [-1.59, 6.235, -14.282], [-1.711, 1.023, -14.297], [-3.713, 2.021, -14.284], [-7.85, 4.206, -14.257], [-5.861, 3.18, -14.226], [-5.816, 5.736, -14.163], [-3.506, 4.75, -13.156], [-1.583, 8.974, -13.114], [2.594, 6.926, -13.03], [0.402, 2.786, -12.935], [-1.124, 4.629, -12.45], [-3.37, 10.92, -12.434], [0.912, 8.821, -12.408], [1.705, 4.752, -12.441], [-2.788, 6.994, -12.352], [-0.591, 0.736, -12.289], [-4.555, 2.857, -12.28], [-6.523, 6.333, -10.664], [-2.187, 2.05, -10.383], [-1.993, 10.434, -10.257], [-1.381, 6.295, -10.184], [1.475, 6.269, -10.204], [-6.259, 4.29, -8.979], [-2.085, 4.155, -8.899], [-6.247, 8.282, -8.902], [-2.067, 8.378, -8.795], [2.095, 8.342, -8.811], [0.026, 8.398, -7.304], [-4.189, 4.218, -7.437], [-4.211, 8.358, -7.387], [0.043, -0.014, -7.405], [0.022, 4.1, -7.398], [-4.177, 2.157, -5.895], [-4.17, 6.269, -5.914], [-4.167, 10.44, -5.908], [0.004, 2.05, -5.893], [-0.004, 6.234, -5.926], [2.087, 6.262, -4.428], [-2.087, 2.087, -4.428], [-2.087, 6.262, -4.428], [-2.087, 10.436, -4.428], [-6.262, 6.262, -4.428], [2.087, 8.349, -2.952], [-2.087, 4.174, -2.952], [-2.087, 8.349, -2.952], [-6.262, 4.174, -2.952], [2.087, 4.174, -2.952], [-4.174, 8.349, -1.476], [0.0, 0.0, -1.476], [0.0, 4.174, -1.476], [0.0, 8.349, -1.476], [-4.174, 4.174, -1.476], [-4.174, 10.436, 0.0], [0.0, 2.087, 0.0], [0.0, 6.262, 0.0], [-4.174, 2.087, 0.0], [-4.174, 6.262, 0.0], [-2.087, 6.262, 1.476], [-2.087, 10.436, 1.476], [-6.262, 6.262, 1.476], [2.087, 6.262, 1.476], [-2.087, 2.087, 1.476], [-2.087, 8.349, 2.952], [-6.262, 4.174, 2.952], [2.087, 4.174, 2.952], [2.087, 8.349, 2.952], [-2.087, 4.174, 2.952], [0.0, 4.174, 4.428], [0.0, 8.349, 4.428], [-4.174, 4.174, 4.428], [-4.174, 8.349, 4.428], [0.0, 0.0, 4.428], [0.018, 6.246, 5.918], [-4.181, 2.1, 5.918], [-4.193, 6.256, 5.918], [-4.206, 10.438, 5.87], [0.052, 2.094, 5.903], [-6.253, 6.261, 7.461], [2.113, 6.24, 7.408], [-2.038, 2.124, 7.341], [-2.088, 6.276, 7.367], [-2.153, 10.431, 7.351], [-2.143, 8.349, 8.814], [2.019, 8.387, 8.803], [-2.082, 4.197, 8.888], [-6.345, 4.121, 8.901], [-6.136, 8.361, 8.98], [-4.2, 3.468, 10.232], [0.037, 4.513, 10.284], [-0.074, 8.882, 10.281], [-0.147, 0.072, 10.369], [-4.043, 7.933, 10.561], [-0.579, 7.077, 12.224], [2.348, 6.958, 12.258], [-3.874, 5.047, 12.291], [-0.147, 2.928, 12.312], [-2.33, 9.4, 12.332], [-6.699, 4.895, 12.361], [-2.991, 7.124, 12.958], [0.876, 5.096, 12.943], [-0.901, 0.685, 13.004], [-5.29, 2.972, 13.061], [0.961, 7.584, 14.134], [-5.238, 8.063, 14.072], [-3.143, 1.788, 14.074], [1.132, 2.314, 14.164], [-0.993, 8.596, 14.17], [-5.237, 5.534, 14.194], [-1.091, 5.929, 14.218], [-1.169, 3.386, 14.267], [-3.045, 4.349, 14.266], [3.171, 6.416, 14.29], [-3.272, 9.647, 14.336], [-7.38, 3.806, 14.235], [1.041, 4.93, 15.178], [-5.216, 2.846, 15.182], [-1.081, 0.747, 15.184], [-3.165, 7.042, 15.196], [-0.008, 2.834, 16.332], [2.052, 7.022, 16.342], [-4.194, 4.926, 16.351], [-2.094, 9.089, 16.366], [0.496, 9.101, 16.358], [-0.546, 7.007, 16.38], [-5.754, 7.014, 16.371], [-6.806, 4.916, 16.383], [-2.642, 2.804, 16.39], [-4.733, 9.067, 16.403], [-1.585, 4.919, 16.413], [-3.676, 11.176, 16.437], [-3.148, 7.008, 17.463], [1.017, 4.931, 17.439], [-5.244, 2.847, 17.481], [-1.055, 0.748, 17.451], [-1.055, 5.969, 18.583], [-5.248, 8.054, 18.581], [-3.15, 1.786, 18.57], [-7.33, 3.897, 18.592], [-3.158, 9.622, 18.567], [1.02, 7.536, 18.557], [-5.236, 5.451, 18.558], [-1.066, 3.36, 18.556], [-1.061, 8.577, 18.562], [3.107, 6.49, 18.561], [-3.148, 4.402, 18.566], [1.026, 2.32, 18.554], [-3.15, 7.011, 19.643], [1.024, 4.924, 19.651], [-5.237, 2.841, 19.637], [-1.072, 0.755, 19.649], [-0.54, 7.028, 20.754], [-4.71, 9.112, 20.76], [-2.624, 2.856, 20.751], [-6.794, 4.943, 20.758], [-2.107, 9.101, 20.757], [2.066, 7.013, 20.755], [-4.2, 4.927, 20.76], [-0.019, 2.838, 20.754], [0.489, 9.081, 20.752], [-3.682, 11.167, 20.759], [-1.6, 4.908, 20.759], [-5.768, 6.996, 20.759], [-3.159, 7.016, 21.88], [1.02, 4.926, 21.859], [-5.234, 2.842, 21.88], [-1.063, 0.755, 21.859], [-1.06, 5.974, 22.932], [-5.25, 8.056, 22.944], [-3.148, 1.798, 22.926], [-7.325, 3.895, 22.928], [-3.155, 9.625, 22.946], [1.021, 7.536, 22.951], [-5.243, 5.451, 22.963], [-1.068, 3.363, 22.955], [-1.064, 8.577, 22.952], [3.111, 6.49, 22.951], [-3.152, 4.405, 22.956], [1.023, 2.319, 22.963], [-3.15, 7.006, 24.044], [1.015, 4.926, 24.08], [-5.241, 2.842, 24.041], [-1.067, 0.756, 24.058]]}}], "notes_on_the_results": {"notes": ["in cells 1, 2 and 3 the two interfaces together are rich in the semiconductor's anions, as the search could choose among a face's endings and add atoms; a real contact with fewer to draw on could have another barrier", "the chemical potentials given are in the middle of the range that the two crystals allow; the search could add or remove atoms at those, as if from a reservoir, and the interface energy includes what that gained; had the two crystals been their only source, with pure elements left over, the same cells would give about 1.7 J/m², or less if those elements reacted in turn"]}, "run_times": ["structure search with the learned potential PET-MAD, 5 runs (169 to 226 atoms): 880 to 1,212 s each on 16 vCPUs (AMD EPYC, Intel Xeon).", "r²SCAN relaxation in our DFT code, 2 runs (225 to 226 atoms): 553 to 792 s each on 60 vCPUs (AMD EPYC).", "r²SCAN single point in our DFT code (226 atoms): 375 s on 60 vCPUs (AMD EPYC).", "r²SCAN single point in our DFT code, 2 runs (204 to 225 atoms): 138 to 204 s each on 60 vCPUs (AMD EPYC).", "r²SCAN relaxation in our DFT code (204 atoms): 554 s on 16 vCPUs (Intel Xeon)."]}